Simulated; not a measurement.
{"formula": "Ga4SnO8", "space_group": "C2/m", "property": "relaxed structure and formation energy", "method": {"name": "r²SCAN", "program": "dft", "known_error": "On oxides and halides in our tests, it missed measured formation enthalpies by 0.07 eV per atom and volumes by 1% on average. Its competing phases and elements may have used one too. Put on one zero, their energies agreed within 0.13 meV per atom in nine of ten, but about one magnetic run in fifty ended in another state."}, "notes": ["A learned potential took the relaxation's first steps, and DFT finished it. No distortion of lower symmetry was looked for, except any that an order of spins or orbitals brings, so the crystal may be unstable against one.", "The values with spin–orbit coupling rest on a further run, with no atom moved. All the others leave it out.", "The hull is built from a list of measured and predicted phases of these elements, in the same method. Most of those were relaxed by a learned potential and then loosely by DFT, which in a few left the potential's cell as it was.", "A label such as Ga1 counts that element's sites, in the structure's order.", "The formation energy is relative to α-Ga, grey Sn and O₂ molecules.", "Our list of phases has no other structure of this formula, so none was compared.", "The gap in r²SCAN is typically 20 to 30% too narrow, by our tests."], "structure": {"cell": {"a": 12.133, "b": 3.093, "c": 9.591, "beta": 123.43}, "sites": [["Ga", "4i", 0.2395, 0, 0.6335], ["Ga", "4i", 0.4649, 0, 0.2932], ["Sn", "2a", 0, 0, 0], ["O", "4i", 0.1037, 0, 0.6827], ["O", "4i", 0.172, 0, 0.2278], ["O", "4i", 0.3543, 0, 0.54], ["O", "4i", 0.4372, 0, 0.0834]], "relaxed_in": "r²SCAN", "before_relaxation": {"source": "a calculated one from the Open Quantum Materials Database", "space_group": "C2/m", "cell": {"a": 12.049, "b": 3.114, "c": 9.652, "beta": 123.93}, "sites": [["Ga", "4i", 0.2384, 0, 0.6306], ["Ga", "4i", 0.4599, 0, 0.286], ["Sn", "2a", 0, 0, 0], ["O", "4i", 0.1071, 0, 0.6877], ["O", "4i", 0.1703, 0, 0.2314], ["O", "4i", 0.3568, 0, 0.5414], ["O", "4i", 0.4289, 0, 0.0749]]}}, "values": {"formation_energy_eV_per_atom": -2.027, "energy_above_hull_meV_per_atom": 10, "cohesive_energy_eV_per_atom": 4.9, "band_gap_eV": 2.91, "gap_is_direct": false, "least_direct_gap_eV": 2.93, "density_g_per_cm3": 5.81, "volume_Å3_per_atom": 11.55, "magnetic_order": "none", "formation_energy_with_spin_orbit_eV_per_atom": -2.025, "band_gap_with_spin_orbit_eV": 2.91, "least_direct_gap_with_spin_orbit_eV": 2.93, "dimensions_of_bonding": 3, "is_polar": false, "nearest_neighbours_Å": {"Ga–O": 1.83, "Sn–O": 2.03}, "neighbours": {"Ga1": "6 O at 1.93 to 2.09 Å [GaO₆ octahedron, angles 79 to 106°]", "Ga2": "4 O (2 at 1.83, 1 at 1.85 and 1 at 1.87 Å) [GaO₄ tetrahedron, angles 107 to 115°]", "Sn": "6 O (2 at 2.03 and 4 at 2.07 Å) [SnO₆ octahedron, angles 83 to 97°]", "O1": "3 Ga (2 at 1.83 and 1 at 1.95 Å)", "O2": "2 Ga at 1.93 Å and 1 Sn at 2.03 Å", "O3": "4 Ga (1 at 1.87, 1 at 2.03 and 2 at 2.09 Å)", "O4": "1 Ga at 1.85 Å and 2 Sn at 2.07 Å"}, "shortest_distances_of_other_pairs_Å": {"Ga–Ga": 3.09, "Sn–Sn": 3.09, "Ga–Sn": 3.44}, "lowest_mixture_of_other_formulas": [{"formula": "Ga2O3", "space_group": "C2/m", "share_of_atoms": 0.769, "formation_energy_eV_per_atom": -2.087, "structure_is_from": "the Materials Project"}, {"formula": "SnO2", "space_group": "P4_2/mnm", "share_of_atoms": 0.231, "formation_energy_eV_per_atom": -1.869, "structure_is_from": "the Materials Project"}], "energy_above_that_mixture_meV_per_atom": 10}, "notes_on_the_results": {"notes": ["Through its 6 O, Ga1 shares edges with 4 Ga, and corners with 5 Ga (Ga–O–Ga 113 to 123°) and 2 Sn. Through its 4 O, Ga2 shares corners with 7 Ga (Ga–O–Ga 113 to 123°) and 2 Sn. Through its 6 O, Sn shares edges with 2 Sn, and corners with 8 Ga.", "The relaxed crystal is itself among the listed phases, one built by analogy with a form of Ga₄GeO₈.", "No moments survive from a start with parallel spins.", "The band gap is indirect, from a point near k = (0.46, 0, −0.2) to Γ. At their nearest, the two edges' k-points lie 0.24 Å⁻¹ apart. The least direct gap lies at Γ. Here k is in the reciprocal axes of the conventional cell."]}, "run_times": {"relaxation_and_ground_state": ["The learned potential PET-MAD, first guess at the structure, which DFT may not use (13 atoms): 12 s on 4 vCPUs (Intel Xeon).", "r²SCAN single point, 3 runs (13 atoms): from 5 s (48 k-points) to 9 s (240 k-points) on 4 vCPUs (AMD EPYC 9R45), summing to 21 s.", "r²SCAN relaxation (13 atoms, 81 k-points, 5 steps): 10 s on 4 vCPUs (AMD EPYC).", "r²SCAN single point with band energies, 2 runs (13 atoms, 81 k-points): 13 s (bands at 131 k-points) and 13 s (bands at 30 k-points) on 4 vCPUs (Intel Xeon).", "r²SCAN+SOC single point with band energies (13 atoms, 48 k-points, bands at 11 k-points): 19 s on 4 vCPUs (Intel Xeon 6975P-C).", "Together these used 5.9 vCPU-minutes."]}}